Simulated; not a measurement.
{"property": "core-level binding energies and their shifts (XPS)", "surface": "bare Cu(111)", "species": "I2 (iodine), after a reaction on the surface. It is split into 2 × I (bonded to the surface's Cu). Within the adsorbate 1 I–I bond opened.", "structure_from": "r²SCAN+rVV10 in our DFT code relaxed it, after a search with a learned potential. That search was for the whole adsorbate and met this product on the way, so other products may lie lower, and the barrier to it wasn't calculated. In that functional it lies at -4.09 eV from the clean slab and the free adsorbate.", "series": ["Core levels of the products of the adsorption of the halogens on bare Cu(111), changing the halogen", "Core levels of the products of the adsorption of I2 on the metals, nitrides and oxides that meet in selective deposition, changing the surface"], "slab": "The slab was cut from the bulk crystal, with 4 atomic layers. The lowest 2 are held at the bulk's places. Here its cell has 64 Cu and 2 I in all, on 0.88 nm², which makes 1.14 of the added species per nm².", "definition": "A binding energy is the energy that takes one electron out of that atom's core shell, with the other electrons relaxed and the nuclei held, as in the main line of an X-ray photoelectron spectrum (XPS). It counts from the Fermi level. For a shift from a gas, the clean face's work function is added. A shift is this line less the other, so that a positive one is a higher binding energy. Its initial-state part is the change in the depth of the shell's Kohn–Sham level without a hole, and its final-state part is the rest, which is negative where the hole is better screened. Satellites, multiplets and vibrations are left out.", "method": "Plane-wave PAW DFT in VASP 6.6.1, in r²SCAN, RPBE and PBEsol, all on that one structure, with a cutoff of 450 eV, real-space projectors, Gaussian smearing of 0.15 eV, a shifted 4×4 mesh, and the Coulomb kernel cut off across the vacuum. The PAW files are Cu and I. Each energy is the difference of two self-consistent total energies, with and without the hole (ΔSCF). The hole is spherical and has no spin, and the rest of the core is frozen. The runs have no spin. The electron goes to the Fermi level. Our own classical correction, for a charge and its mirror image with the calculated dipole, takes out the repulsion of the hole's periodic images. Charges are Bader's, from critic2, and count the hole's own. They're only a rough guide to a shift, since a hole makes its atom's basin swell, and the border between two atoms of one element moves easily. So a species' gain of Bader electrons overstates what the hole draws from the slab, most of all where its atom is bonded to the surface. A bond here is a distance within about 0.4 Å of the sum of two covalent radii.", "scale": "The calculation gives only differences, so each functional is made to match one measured line of each element, which no shift depends on: I 3d5/2 at 627.56 eV in HI gas (as given by Beach, 1985); Cu 2p3/2 at 932.7 eV from the Fermi level in copper (as given by the X-Ray Data Booklet).", "known_errors": "Our lab check was on faces of metals, clean and with atoms or small molecules. r²SCAN missed 19 measured shifts of the substrate's own top atoms by 0.07 eV on average, or 20% of their mean size (RPBE by 0.06 eV and PBEsol by 0.06 eV), and by 0.1 at most, and had the right sign in 15 of the 15 of 0.2 eV or more. It missed 34 binding energies by 0.20 eV on average, or 0.05% (RPBE by 0.26 eV and PBEsol by 0.27 eV), and by 0.7 at most. In a change of those from one species or surface to another it missed by 0.29 eV, or 23% of the changes' mean size. That met our own marks. It had no case like this one, with such a species on this sort of substrate, so these values' errors may be larger. On the molecules by which we chose the PAW files, r²SCAN's shifts differed on average from those of all-electron PySCF, whose whole core relaxes, by 0.05 eV for I (1%; 3 molecules; 0.32 eV in the final-state part alone) and 0.09 eV for Cu (16%; 3 molecules; 0.10 eV in the final-state part alone). In tests on Al, Cu or Ru, a line moved by 0.02 eV on average and 0.07 at most with the holes twice as far apart, at the same coverage (6 holes, in PBEsol); by 0.01 eV on average and 0.02 at most with a finer k-mesh (6 holes, in PBEsol); by 0.04 eV on average and 0.14 at most with a cutoff of 600 eV and exact projectors (6 holes, in r²SCAN). At the top of a tall species the holes' distance moved one by 0.11 eV. No thicker slab of a metal was tested. No shift of a surface species from a free molecule was checked against measurements, and such a one also has the error of the face's vacuum level. The lines are for this coverage, and include the field of the species in the other cells. In three PBEsol tests outside metals, a quarter of the coverage moved a line by 0.14 to 0.37 eV, or 14 to 27% of the species' change to the vacuum level. A line also depends on its structure: bonds 0.02 Å shorter moved one molecule's Hf 4f by 0.22 eV.", "substrate": {"about": "Its own lines are of a hole in a supercell of 64 atoms of the bulk crystal, at the slab's calculated lattice. The scales' crystals have lattices of their own, so even a pure metal's line can differ a little from the one that sets its scale.", "binding_energy_eV": {"Cu 2p3/2": {"r²SCAN": 932.8, "RPBE": 932.81, "PBEsol": 932.81}}, "clean_face's_work_function_eV": {"r²SCAN": 4.85, "RPBE": 4.61, "PBEsol": 4.92}, "work_function_with_the_species_in_r²SCAN_eV": 4.71}, "lines": [{"line": "I 3d5/2", "atom": "I1", "which_is": "I, bonded to 3 Cu of the surface", "atoms_like_it_with_itself": 2, "bond_lengths_ang": {"surface Cu": [2.65, 2.66, 2.66]}, "height_over_the_clean_face's_outermost_heavy_atom_ang": 2.2, "binding_energy_eV": {"r²SCAN": 619.39, "RPBE": 619.47, "PBEsol": 619.44}, "in_r²SCAN": {"bader_charge_without_and_with_the_hole_e": [-0.3, 0.05], "species'_gain_of_bader_electrons_with_the_hole": 0.68, "correction_for_the_hole's_images_already_included_eV": -0.01}}, {"line": "Cu 2p3/2", "atom": "Cu2", "which_is": "surface Cu bonded to 9 Cu, and to I of the species", "atoms_like_it_with_itself": 6, "bond_lengths_ang": {"Cu": "2.49 to 2.58", "species I": [2.66]}, "height_over_the_clean_face's_outermost_heavy_atom_ang": 0.0, "binding_energy_eV": {"r²SCAN": 932.7, "RPBE": 932.7, "PBEsol": 932.7}, "shifts": [{"from": "the substrate's own line", "eV": {"r²SCAN": -0.1, "RPBE": -0.11, "PBEsol": -0.11}, "initial-state_part_in_r²SCAN_eV": -0.23, "final-state_part_in_r²SCAN_eV": 0.13}], "in_r²SCAN": {"bader_charge_without_and_with_the_hole_e": [0.06, 0.56], "correction_for_the_hole's_images_already_included_eV": 0.0}}], "agreement_of_the_functionals": {"shifts_whose_sign_they_agree_on": 1, "shifts_whose_sign_they_disagree_on": 0, "their_mean_span": "0.01 eV, or 8% of the shifts' mean size"}, "clean_face's_top_atoms'_binding_energies_in_r²SCAN_eV": ["Cu bonded to 9 Cu, 0.0 Å deep: 932.48", "Cu bonded to 12 Cu, 2.0 Å deep: 932.77"], "structure": {"about": "In Å, with z along the outward normal. The atoms with lines are numbered, and the rest of the species and the slab's nearest atoms follow.", "cell_ang": [[10.07, 0.0, 0.0], [-5.035, 8.721, 0.0], [0.0, 0.0, 19.0]], "atoms": ["I1 0.00 0.00 0.00", "Cu2 0.02 1.48 -2.21", "I -2.52 4.36 0.00", "Cu 1.26 2.18 -4.25", "Cu -1.23 3.64 -2.21", "Cu -1.24 2.18 -4.24", "Cu 1.28 3.65 -2.25", "Cu 2.54 1.48 -2.24", "Cu 0.01 0.00 -4.26", "Cu 1.29 -0.72 -2.21", "Cu -2.54 1.45 -2.26", "Cu -1.29 -0.74 -2.20", "Cu -3.81 3.62 -2.20", "Cu -2.50 5.84 -2.21", "Cu 0.00 4.36 -4.26", "Cu 2.52 0.00 -4.26", "Cu -2.50 0.00 -4.26"]}, "run_times": ["the ground state of a slab in VASP, in PBEsol and then RPBE and then r²SCAN (66 atoms): 1,698 s on 16 vCPUs (AMD EPYC).", "a core hole of a slab in VASP, in PBEsol and then RPBE and then r²SCAN, 2 runs (66 atoms): 1,571 to 2,602 s each on 16 vCPUs (Intel Xeon)."]}